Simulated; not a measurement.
{"formula": "Li2ZnSnS4", "space_group": "Pc", "property": "electronic permittivity and Born charges", "method": {"name": "HSE06 perturbation theory, with the ions held, on the structure from r²SCAN", "program": "dft", "known_error": "In our tests of HSE06 on 19 crystals without moments, the electronic permittivity was typically 2% from the measured one, and at worst 35% too low."}, "notes": ["The indices and the reflectance, at normal incidence, hold well below the gap and above the vibrations, and the polarisability is by Clausius and Mossotti's relation. A single permittivity is a mean over directions, and the single index and the reflectance follow from the mean electronic permittivity. The principal indices are listed lowest first, and the birefringence is their spread.", "Tensors have x along a and y in the plane of a and b, and a Born tensor is that of the atom at its site's listed position, with a row for each direction of the field. An element's sites are numbered in the structure's order.", "The structure's stability wasn't tested in HSE06.", "The values leave out spin–orbit coupling.", "The remaining notes are on the crystal's structure and ground state.", "The gap in r²SCAN is typically 20 to 30% too narrow, by our tests."], "structure": {"cell": {"a": 6.393, "b": 6.734, "c": 10.211, "beta": 128.72}, "sites": [["Li", "2a", 0, 0.1633, 0], ["Li", "2a", 0.253, 0.3346, 0.7535], ["Zn", "2a", 0.7475, 0.3263, 0.2506], ["Sn", "2a", 0.4989, 0.1724, 0.5024], ["S", "2a", 0.116, 0.1799, 0.4964], ["S", "2a", 0.3832, 0.3271, 0.2529], ["S", "2a", 0.6262, 0.1657, 0.0087], ["S", "2a", 0.866, 0.3446, 0.7487]], "relaxed_in": "r²SCAN", "starting_structure": "a calculated one from the Materials Project"}, "values": {"electronic_permittivity": 4.48, "refractive_index": 2.12, "principal_refractive_indices": [2.089, 2.128, 2.135], "birefringence": 0.046, "reflectance_below_the_gap": 0.128, "electronic_polarisability_Å3_per_formula_unit": 22.0, "electronic_permittivity_tensor": [[4.56, 0, 0], [0, 4.53, 0], [0, 0, 4.36]], "born_charges_e": [{"site": "Li1", "mean": 1.05, "tensor": [[1.06, -0.17, 0.06], [0.09, 0.93, -0.1], [-0.05, 0.02, 1.16]]}, {"site": "Li2", "mean": 1.04, "tensor": [[1.06, -0.01, -0.17], [0, 1.03, -0.21], [0.17, 0.09, 1.03]]}, {"site": "Zn", "mean": 2.03, "tensor": [[2.07, -0.19, 0.35], [0.09, 2.14, 0.41], [-0.4, -0.23, 1.88]]}, {"site": "Sn", "mean": 2.99, "tensor": [[3.16, 0.15, -0.32], [-0.09, 2.94, 0.38], [0.34, -0.2, 2.87]]}, {"site": "S1", "mean": -1.76, "tensor": [[-2.22, 0.09, -0.23], [0.1, -1.4, 0.04], [-0.28, 0.19, -1.66]]}, {"site": "S2", "mean": -1.77, "tensor": [[-2.03, -0.1, 0.35], [-0.11, -1.43, 0.06], [0.31, 0.3, -1.85]]}, {"site": "S3", "mean": -1.77, "tensor": [[-1.55, -0.01, 0.08], [-0.13, -2.16, -0.2], [0.08, -0.31, -1.62]]}, {"site": "S4", "mean": -1.81, "tensor": [[-1.55, 0.03, -0.13], [0.02, -2.06, -0.28], [-0.16, -0.38, -1.81]]}]}, "ground_state": {"method": "r²SCAN", "program": "dft", "energy_above_hull_meV_per_atom": 0, "magnetic_order": "none"}, "run_times": {"this_property": ["HSE06 single point (16 atoms, 18 k-points): 22 s on 16 vCPUs (AMD EPYC).", "HSE06 DFPT permittivity and Born charges with their ground state (16 atoms, 18 k-points, further k-points of its own for the field's response): 72 s on 32 vCPUs (AMD EPYC).", "Together these used 44 vCPU-minutes."]}}